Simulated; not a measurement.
{"formula": "VPt2", "space_group": "Immm", "property": "relaxed structure and ground state", "method": {"name": "revPBE", "program": "dft", "in_general": "The crystal is relaxed with density functional theory in a plane-wave PAW code, using revPBE, a GGA functional, with spin. DFT starts from a learned potential's guess (PET-MAD or PET-OMat) where that lies near the starting structure, and from the starting structure too where the guess goes far. A few collinear magnetic orders are tried wherever a moment survives, and the relaxation keeps the starting symmetry unless such an order lowers it. All this is at 0 K, for perfectly ordered crystals, without zero-point energy, spin–orbit coupling, a Hubbard U or long-range dispersion forces."}, "values": {"volume_Å3_per_atom": 14.89, "density_g_per_cm3": 16.4, "formation_energy_eV_per_atom": -0.552, "band_gap_eV": 0.0, "magnetic_order": "none"}, "structure": {"cell": {"a": 2.754, "b": 3.837, "c": 8.457}, "sites": [["V", "2a", 0, 0, 0], ["Pt", "4i", 0, 0, 0.3397]], "relaxed_in": "revPBE", "starting_structure": "a measured one from the Crystallography Open Database", "before_relaxation": {"space_group": "Immm", "cell": {"a": 2.73, "b": 3.8, "c": 8.323}, "sites": [["V", "2a", 0, 0, 0], ["Pt", "4i", 0, 0, 0.341]]}}, "measured": ["Measured at an unlisted temperature: a = 2.730 Å, b = 3.800 Å and c = 8.323 Å (Giessen and Grant, Journal of the Less-Common Metals 8, 114, 1965; COD 1538092). The relaxed volume is 3.5% larger. In the measured cell, the relaxed fractional coordinates put every atom within 0.02 Å of its measured place."], "notes_on_the_results": {"notes": ["Relaxed VPt₂: space group Immm, 3 atoms in the primitive cell, 14.89 Å³ per atom, 16.40 g/cm³", "Neighbours: V has 10 Pt (8 at 2.72 and 2 at 2.87 Å) and 2 V at 2.75 Å [cuboctahedron]. Pt has 7 Pt (1 at 2.71, 2 at 2.75 and 4 at 2.81 Å) and 5 V (4 at 2.72 and 1 at 2.87 Å) [cuboctahedron].", "Formation energy: −0.552 eV per atom, from bcc V (space group Im-3m) and fcc Pt (space group Fm-3m).", "Magnetism: no moments. No lower state came from starting with parallel or opposed spins.", "Band gap (revPBE): none, so it is a metal. The density of states at the Fermi level, averaged over about 0.1 eV, is 0.73 per eV per atom."]}, "run_times": {"this_calculation": ["revPBE single point, 11 runs: from 5 s (3 atoms, 960 k-points, light settings) to 18 s (6 atoms, 480 k-points, spin-polarised, light settings) on 4 vCPUs (Intel Xeon), summing to 1.8 min.", "revPBE relaxation (3 atoms, 960 k-points, 6 steps): 13 s on 4 vCPUs (Intel Xeon).", "revPBE relaxation (3 atoms, 4,608 k-points, 6 steps): 16 s on 16 vCPUs (AMD EPYC).", "revPBE single point with band energies (3 atoms, 960 k-points, bands at 711 k-points): 14 s on 4 vCPUs (Intel Xeon).", "Together these used 13 vCPU-minutes."]}}